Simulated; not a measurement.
{"formula": "Gd3UO4Cl4", "space_group": "Pmm2", "property": "magnetic ordering temperature, exchange couplings and magnons", "method": {"name": "r²SCAN+U (U = 1 eV on uranium) fit to collinear orders' energies, with a classical Monte Carlo", "program": "The DFT code and UppASD 6.0.2", "known_error": "Our tests had too few crystals with such spins to give its error."}, "notes": ["These values belong to the calculated collinear order, which may well not be the real one, and another order would have others.", "The Curie–Weiss temperature is much rougher than an ordering temperature, and can have the wrong sign where couplings compete.", "The model leaves out the spins' dipolar energy, which matters where they order at a few kelvin.", "With a U the couplings and magnons may still be too strong. Classical spins order too low, which can hide that in the temperature.", "An element's sites are numbered as they come in the structure.", "The remaining notes are on the crystal's structure and ground state.", "The ground state's moments on uranium are the spins alone, without the orbital moments that spin–orbit coupling brings. The real moments on uranium, and their order, may be quite different, or they may vanish.", "In our tests on UO₂, CeO₂ and CeF₃, the gap in r²SCAN+U was about 1 to 3 eV too narrow (against the measured gaps in Chen and Kaltsoyannis, J. Phys. Chem. C 126, 11426, 2022; Lukens et al., Chemical Science, 2023; and Itoh et al., Journal of Luminescence, 2009).", "With spin–orbit coupling a gap in r²SCAN+U is usually too narrow, so it needn't be nearer the real one than the gap without.", "r²SCAN+U can choose the wrong magnetic order, or give one to a crystal that really has none."], "caution": "Some of these results are doubtful; see the notes after them.", "structure": {"cell": {"a": 3.97, "b": 7.907, "c": 6.834}, "sites": [["Gd", "1a", 0, 0, 0], ["Gd", "2h", 0.5, 0.2493, 0.3347], ["U", "1b", 0, 0.5, -0.0197], ["O", "1c", 0.5, 0, 0.1658], ["O", "1d", 0.5, 0.5, 0.1697], ["O", "2g", 0, 0.2469, 0.1684], ["Cl", "1a", 0, 0, 0.5348], ["Cl", "1b", 0, 0.5, 0.53], ["Cl", "2h", 0.5, 0.2461, 0.795]], "relaxed_in": "r²SCAN+U (U = 1 eV on uranium)", "starting_structure": "a calculated one, made by putting other elements into a structure from the Materials Project or the Crystallography Open Database and relaxing it with the learned potential PET-OMat"}, "values": {"neel_temperature_K": null}, "ground_state": {"method": "r²SCAN+U", "program": "dft", "energy_above_hull_meV_per_atom": 7, "magnetic_order": "antiferromagnetic", "kind_of_order_is_decided_in_this_method": false}, "notes_on_the_results": {"notes": ["The fit is too poor for any of the figures below to be given as a value. Such a misfit comes from couplings of more than two spins, from orbitals that are filled differently in different orders, or from longer couplings than could be fitted.", "The couplings are from the energies of collinear orders, with the relaxed crystal held. 32 runs were made, in cells of up to 24 atoms, of which 2 are left out, for moments that changed their sizes or directions. The k-meshes have 48 to 90 points.", "They are fitted to E = −Σ J e·e over pairs of unit vectors, so a positive J favours parallel spins. There are 8 couplings, out to 5.2 Å, which take in those of longer bonds. Of the couplings, 6 are too small to tell from none, and taken as none. The fit has no separate term for one bond within that reach, at 3.97 Å, so its coupling is either missing or taken in by others. The fit misses the energies by 5.7 meV per spin, where those energies span 29 meV per spin. The spins are Gd1 7.0, Gd2 7.0 and U 3.0 μB, by the orders' net moments. Spin–orbit coupling is left out, and the functional describes the f moments of U badly, so what follows may be far from the truth.", "The chief couplings in meV, each with the first atom's number of such neighbours and how their spins lie: Gd2–U −3.6 (2 at 3.71 Å, opposed); Gd2–Gd2 −19.4 (1 at 3.97 Å, parallel).", "All of one atom's couplings add up to: Gd1 0.00, Gd2 −12.2, U +14.2 meV. In such a sum each counts as positive where it favours this order. In the model, parallel spins lie 7.1 meV per spin above this order, with the structure held.", "Cooled in UppASD, the model ends in a spiral or canted state, 6.4 meV per spin below this order. In that state the Gd2–U pairs at 3.71 Å that are opposed in this order have a mean cosine of −0.18, and the Gd2–Gd2 pairs at 3.97 Å that are parallel in this order have a mean cosine of −0.93. The gain is under twice what the fit misses its own energies by, so it doesn't show which state is really lower.", "In a classical Monte Carlo (UppASD) it is disordered even at a twenty-fifth of the 75 K of mean field, so no ordering temperature or magnons are given. Its couplings of over a twentieth of the strongest join the spins only into chains. The Curie–Weiss temperature is −62 K for these classical spins.", "With the same couplings, quantum spins that all had one S would have mean-field and Curie–Weiss temperatures (S + 1)/S times as large as these classical ones. But the model's moments differ in size, and if the real spins do too, no such factor holds.", "The remaining notes are on the crystal's structure and ground state.", "The magnetic order is undecided, since the lowest states are too close to rank with confidence."]}, "run_times": {"this_property": ["r²SCAN+U single point, 27 runs (24 atoms, 48 k-points, spin-polarised): 22 s to 23 min each on 16 vCPUs, summing to 3.6 h.", "r²SCAN+U single point, 5 runs (12 atoms, 90 k-points, spin-polarised): 2.4 to 18 min each on 4 vCPUs (Intel Xeon), summing to 28 min.", "r²SCAN+U single point, with its SCF unconverged, 2 runs (24 atoms, 48 k-points, spin-polarised): 2.9 to 11 min each on 16 vCPUs.", "UppASD, classical Heisenberg Monte Carlo temperature scan with the model's ground state (8 spins and 10 couplings per cell, supercells of some thousands of spins): 14 s on 16 vCPUs (Intel Xeon).", "Together these used 63 vCPU-hours."]}}